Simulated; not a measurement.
{"material": "amorphous SiO₂/largely crystalline HfO₂ with an oxide layer of 75% Ge and 25% Mg", "family": "dipole layers between amorphous silica and largely crystalline hafnia", "design": {"dopant": "Mg", "codopant": "Ge", "share": 75}, "added_cations_1e14_per_cm2": {"Ge": 5.44, "Mg": 1.81}, "method": "Learned potentials made this structure. NEP89 quenched the two films, and PET-MAD relaxed them, and then, with every mass set to 25 u, melted the middle of the stack at 5000 K, held it at 3200 K for 4.5 ps, cooled it to 1400 K in 9 ps and then to 100 K, and relaxed it. r²SCAN at 500 eV (PAW, Γ point, dipole correction) then relaxed it for up to 12 steps, towards 0.12 eV/Å. Atoms tagged 0 stayed where the potentials put them, and those tagged 2 moved as one body. The undoped stacks' and crystalline oxides' values were calculated beforehand in the DFT code, with the same PAW files. A threshold shift is the vacuum step of a blank, which is the same stack with a layer of HfO₂, less this stack's.", "check_against_measurements": "This method missed its check: for six elements, differences between mean shifts were 0.32 V off, where 0.25 was allowed and predicting no change gives 0.44. That supports a large change's direction, and not its size. The other quantities are unchecked. No measured shift was compared for Ge.", "limits": "There is no silicon channel, gate metal or fixed charge, and the layer was put at the interface by hand. The potentials have no explicit long-range electrostatics. PET-MAD's energies favour large dipoles more than r²SCAN's do, so it probably exaggerates differences between layers. The slab's free faces can set its gap. The melt's height is fixed by an assumed volume for each oxide, which the added thickness mostly repeats.", "note": "This is one small glass. Its step scatters from glass to glass by 0.6 to 1.2 V, depending on the layer, so only the mean of many is a prediction. A state's shares are as the DFT code divides it among the atoms, and another division would give other shares.", "zero_of_the_shifts": "The blank only adds HfO₂ to HfO₂, which should shift nothing, yet its vacuum step lies 0.26 ± 0.05 V from that of the stack with no layer, for an unknown cause. So the zero of these shifts is unsure by about that much, and those from the blank were mostly more negative than the measured ones. This layer's mean shift is negative from the blank and positive from the stack with no layer, so the calculation doesn't show which way it moves a threshold.", "threshold_shift_of_all_cells_V": {"mean": -0.193, "standard_error": 0.07, "cells": 127, "mean_from_the_stack_with_no_layer": 0.063}, "r2SCAN": {"vacuum_step_hafnia_less_silica_eV": -1.013, "slab_gap_eV": 3.944, "highest_filled_state_shares": {"O": 0.94, "Si": 0.05, "Hf": 0.0, "Mg": 0.01, "Ge": 0.0}, "lowest_empty_state_shares": {"O": 0.56, "Si": 0.02, "Hf": 0.19, "Mg": 0.01, "Ge": 0.22}, "threshold_shift_V": 0.097, "largest_force_left_eV_per_angstrom": 0.084, "dopants": {"Ge": {"effective_coordination_number": 3.95, "oxygen_bond_angstrom": 1.758, "share_of_its_oxygens_on_Si": 0.27, "share_of_its_oxygens_on_Hf": 0.59}, "Mg": {"effective_coordination_number": 3.37, "oxygen_bond_angstrom": 1.945, "share_of_its_oxygens_on_Si": 0.86, "share_of_its_oxygens_on_Hf": 0.14}}, "Si_O_Si_bridges": 42, "oxygens_on_one_Si": 12, "O_O_bonds": 0}, "structure_from_the_learned_potentials": {"cell_angstrom": [10.5, 10.5, 29.0], "elements": "O O O O O O O O O O Si O O Si O Si O Si Si Si O O Si O Si Si O O O O O O O O O Si Si Si Si O O O O Si Si Si Si O O O O O O Si O Si Si Si O Si Si O O O Si O O O O O O O O O Hf O O Hf O O O O Hf Hf O Hf Hf O O O O O O O Hf Hf Hf O O O Hf O O O O Hf O O O O O Hf Hf O O O O Hf O O O Hf Hf O O Hf Hf O O O Hf O Hf O O Hf Hf O Hf O Hf O O O Mg O Ge O O O Ge Ge O O O O O O Ge Ge O O O Mg Ge O", "tags": "1111110101100110011011001100011111101000000011001010110101000101010000002122121222221111211211111221122111122212122222112121221122222111112122111111111111111111111111", "positions_angstrom": [[1.867, 5.121, 11.7], [5.629, 6.991, 14.194], [8.183, 9.18, 9.369], [2.467, 0.693, 10.601], [9.909, 4.643, 10.991], [0.931, 2.654, 11.536], [4.453, 9.65, 6.794], [3.212, 8.501, 11.988], [8.537, 1.467, 6.345], [8.641, 6.846, 10.882], [3.297, 4.708, 11.096], [7.376, 3.233, 5.032], [0.946, 4.693, 7.034], [5.228, 3.739, 13.047], [5.836, 0.119, 10.636], [6.876, 3.673, 8.956], [5.668, 2.308, 6.557], [5.835, 0.966, 12.076], [2.019, 2.248, 10.384], [7.638, 4.477, 6.073], [7.512, 4.702, 10.005], [6.98, 2.116, 9.432], [7.037, 1.801, 5.817], [3.736, 7.984, 8.853], [0.292, 4.193, 15.14], [9.525, 9.971, 9.422], [4.227, 7.091, 6.446], [0.634, 2.072, 6.625], [2.06, 8.692, 6.927], [7.96, 8.774, 12.246], [4.515, 0.353, 12.772], [3.637, 5.664, 9.871], [9.614, 10.484, 11.031], [6.528, 3.144, 16.152], [10.439, 7.869, 12.678], [10.15, 5.696, 7.058], [8.92, 7.432, 12.398], [1.544, 3.213, 7.363], [5.978, 0.838, 9.204], [6.539, 0.26, 5.44], [0.088, 8.867, 8.76], [5.784, 6.479, 8.422], [7.687, 3.846, 7.571], [4.573, 2.698, 7.683], [6.892, 5.959, 14.223], [4.657, 6.858, 9.54], [0.469, 8.68, 7.178], [9.09, 5.178, 5.932], [5.479, 7.316, 10.845], [5.279, 3.87, 8.598], [4.208, 3.003, 14.057], [10.352, 9.984, 6.402], [3.344, 3.152, 10.714], [8.658, 10.3, 12.349], [9.738, 0.863, 8.532], [0.577, 4.173, 11.99], [5.798, 6.813, 6.815], [8.945, 5.471, 10.037], [4.536, 1.378, 8.639], [9.944, 0.983, 6.932], [3.575, 8.362, 7.264], [8.247, 6.477, 13.49], [6.461, 5.6, 5.986], [6.235, 8.264, 16.974], [6.073, 9.755, 6.657], [7.359, 0.725, 12.602], [9.519, 5.755, 8.551], [6.605, 8.215, 6.505], [3.15, 3.108, 7.022], [6.627, 10.364, 8.072], [1.504, 2.949, 8.951], [10.481, 7.232, 6.66], [4.67, 1.371, 22.15], [8.611, 5.388, 18.128], [1.168, 8.092, 23.54], [1.166, 9.346, 21.957], [1.045, 8.5, 15.091], [6.417, 5.507, 22.44], [9.611, 3.149, 15.53], [1.17, 6.62, 22.152], [6.416, 4.133, 23.91], [8.164, 9.348, 21.957], [9.918, 5.509, 22.44], [4.67, 2.84, 23.542], [1.182, 8.13, 17.738], [4.732, 4.184, 19.797], [9.792, 1.367, 18.792], [0.93, 2.547, 18.255], [8.168, 6.623, 22.15], [3.042, 2.923, 19.587], [9.972, 5.222, 20.354], [1.171, 4.095, 21.96], [6.51, 5.094, 20.333], [6.309, 8.124, 19.656], [5.095, 6.736, 16.401], [1.01, 9.145, 19.732], [2.683, 1.203, 18.317], [2.92, 1.693, 23.968], [2.918, 4.134, 23.918], [0.88, 0.103, 18.427], [1.145, 3.924, 19.78], [9.913, 1.694, 23.967], [2.92, 6.944, 23.968], [9.868, 2.737, 20.224], [8.359, 2.752, 18.153], [8.332, 4.191, 19.809], [1.327, 5.598, 18.403], [6.417, 9.384, 23.915], [8.168, 1.376, 22.142], [4.668, 6.623, 22.148], [4.645, 0.318, 18.346], [9.916, 0.258, 22.441], [5.904, 1.717, 17.324], [6.417, 6.942, 23.967], [9.918, 6.944, 23.966], [4.674, 9.347, 21.955], [4.665, 4.095, 21.959], [2.918, 0.258, 22.44], [2.882, 5.332, 20.36], [5.872, 2.848, 18.998], [1.167, 1.371, 22.157], [4.827, 9.465, 19.823], [4.67, 8.092, 23.54], [9.848, 10.46, 20.363], [2.918, 9.385, 23.909], [8.168, 2.842, 23.536], [8.192, 4.068, 16.539], [6.463, 0.034, 20.397], [8.168, 4.1, 21.954], [6.422, 1.691, 23.965], [8.167, 8.092, 23.541], [9.916, 4.136, 23.911], [6.42, 0.255, 22.439], [2.808, 0.024, 20.179], [1.773, 3.648, 15.487], [10.004, 6.859, 17.526], [8.018, 9.053, 19.941], [1.68, 10.465, 13.131], [1.168, 2.844, 23.544], [8.276, 10.233, 18.306], [2.919, 5.506, 22.445], [9.913, 9.385, 23.912], [9.758, 7.969, 19.427], [2.595, 0.037, 16.583], [7.067, 8.298, 10.484], [6.545, 4.517, 13.558], [0.532, 9.272, 13.639], [5.716, 2.583, 12.017], [4.379, 5.812, 18.326], [4.174, 5.111, 15.722], [2.808, 6.434, 18.924], [2.125, 8.909, 16.418], [3.479, 7.807, 16.346], [6.916, 0.331, 16.203], [2.962, 8.045, 19.598], [9.556, 10.247, 13.694], [10.287, 5.53, 15.966], [3.916, 2.384, 16.864], [7.58, 9.361, 16.834], [3.515, 3.544, 15.588], [0.178, 4.389, 13.519], [7.122, 5.765, 15.812], [4.416, 4.98, 12.266], [4.526, 7.253, 12.583], [3.015, 10.192, 12.021], [8.921, 8.233, 16.585]]}, "structure_after_r2SCAN": {"cell_angstrom": [10.5, 10.5, 29.0], "elements": "O O O O O O O O O O Si O O Si O Si O Si Si Si O O Si O Si Si O O O O O O O O O Si Si Si Si O O O O Si Si Si Si O O O O O O Si O Si Si Si O Si Si O O O Si O O O O O O O O O Hf O O Hf O O O O Hf Hf O Hf Hf O O O O O O O Hf Hf Hf O O O Hf O O O O Hf O O O O O Hf Hf O O O O Hf O O O Hf Hf O O Hf Hf O O O Hf O Hf O O Hf Hf O Hf O Hf O O O Mg O Ge O O O Ge Ge O O O O O O Ge Ge O O O Mg Ge O", "tags": "1111110101100110011011001100011111101000000011001010110101000101010000002122121222221111211211111221122111122212122222112121221122222111112122111111111111111111111111", "positions_angstrom": [[1.879, 5.1, 11.688], [5.656, 6.973, 14.162], [8.182, 9.175, 9.358], [2.474, 0.684, 10.571], [9.927, 4.617, 10.964], [0.949, 2.636, 11.532], [4.453, 9.65, 6.794], [3.219, 8.51, 11.965], [8.537, 1.467, 6.345], [8.658, 6.833, 10.872], [3.308, 4.692, 11.083], [7.376, 3.233, 5.032], [0.946, 4.693, 7.034], [5.262, 3.729, 13.014], [5.835, 0.116, 10.63], [6.876, 3.673, 8.956], [5.668, 2.308, 6.557], [5.839, 0.961, 12.066], [2.027, 2.239, 10.372], [7.638, 4.477, 6.073], [7.515, 4.698, 10.005], [6.983, 2.114, 9.42], [7.037, 1.801, 5.817], [3.736, 7.984, 8.853], [0.325, 4.167, 15.108], [9.521, 9.97, 9.418], [4.227, 7.091, 6.446], [0.634, 2.072, 6.625], [2.06, 8.692, 6.927], [7.967, 8.762, 12.232], [4.509, 0.364, 12.76], [3.64, 5.659, 9.863], [9.604, 10.483, 11.025], [6.571, 3.096, 16.093], [10.456, 7.883, 12.637], [10.15, 5.696, 7.058], [8.94, 7.429, 12.383], [1.544, 3.213, 7.363], [5.978, 0.838, 9.204], [6.539, 0.26, 5.44], [0.088, 8.867, 8.76], [5.784, 6.479, 8.422], [7.687, 3.846, 7.571], [4.573, 2.698, 7.683], [6.918, 5.943, 14.197], [4.654, 6.858, 9.538], [0.469, 8.68, 7.178], [9.09, 5.178, 5.932], [5.478, 7.308, 10.844], [5.279, 3.87, 8.598], [4.258, 2.977, 14.025], [10.352, 9.984, 6.402], [3.355, 3.14, 10.693], [8.656, 10.289, 12.346], [9.738, 0.863, 8.532], [0.587, 4.155, 11.974], [5.798, 6.813, 6.815], [8.954, 5.455, 10.034], [4.536, 1.378, 8.639], [9.944, 0.983, 6.932], [3.575, 8.362, 7.264], [8.274, 6.478, 13.478], [6.461, 5.6, 5.986], [6.277, 8.228, 16.946], [6.073, 9.755, 6.657], [7.352, 0.705, 12.605], [9.519, 5.755, 8.551], [6.605, 8.215, 6.505], [3.15, 3.108, 7.022], [6.627, 10.364, 8.072], [1.504, 2.949, 8.951], [10.481, 7.232, 6.66], [4.715, 1.315, 22.112], [8.64, 5.351, 18.086], [1.213, 8.036, 23.502], [1.21, 9.29, 21.918], [1.072, 8.491, 15.045], [6.462, 5.452, 22.401], [9.653, 3.115, 15.5], [1.215, 6.565, 22.114], [6.461, 4.077, 23.872], [8.209, 9.292, 21.919], [9.962, 5.454, 22.401], [4.715, 2.785, 23.503], [1.227, 8.102, 17.689], [4.778, 4.144, 19.755], [9.833, 1.338, 18.761], [0.966, 2.52, 18.226], [8.212, 6.568, 22.111], [3.085, 2.891, 19.546], [10.009, 5.183, 20.308], [1.216, 4.039, 21.922], [6.553, 5.045, 20.292], [6.352, 8.092, 19.622], [5.124, 6.716, 16.37], [1.052, 9.108, 19.69], [2.726, 1.173, 18.282], [2.964, 1.637, 23.929], [2.962, 4.078, 23.88], [0.928, 0.074, 18.402], [1.182, 3.889, 19.745], [9.958, 1.639, 23.929], [2.964, 6.889, 23.929], [9.908, 2.697, 20.191], [8.391, 2.712, 18.115], [8.368, 4.154, 19.766], [1.36, 5.579, 18.383], [6.462, 9.329, 23.877], [8.213, 1.32, 22.103], [4.713, 6.567, 22.11], [4.684, 0.288, 18.297], [9.96, 0.202, 22.402], [5.937, 1.679, 17.27], [6.461, 6.886, 23.928], [9.962, 6.888, 23.927], [4.719, 9.292, 21.916], [4.71, 4.04, 21.92], [2.962, 0.203, 22.401], [2.929, 5.291, 20.32], [5.905, 2.82, 18.933], [1.212, 1.315, 22.118], [4.877, 9.44, 19.784], [4.714, 8.036, 23.501], [9.881, 10.416, 20.319], [2.963, 9.33, 23.87], [8.213, 2.786, 23.498], [8.223, 4.025, 16.501], [6.511, 0.003, 20.346], [8.213, 4.044, 21.916], [6.467, 1.636, 23.926], [8.212, 8.037, 23.502], [9.961, 4.08, 23.873], [6.465, 0.2, 22.401], [2.859, -0.017, 20.139], [1.811, 3.62, 15.423], [10.04, 6.826, 17.498], [8.059, 9.017, 19.902], [1.679, 10.48, 13.099], [1.213, 2.788, 23.506], [8.305, 10.198, 18.256], [2.964, 5.45, 22.406], [9.958, 9.33, 23.874], [9.799, 7.934, 19.379], [2.624, 0.017, 16.542], [7.079, 8.265, 10.468], [6.582, 4.51, 13.509], [0.544, 9.279, 13.611], [5.738, 2.577, 11.974], [4.42, 5.791, 18.281], [4.21, 5.085, 15.677], [2.85, 6.396, 18.892], [2.161, 8.887, 16.37], [3.518, 7.794, 16.277], [6.941, 0.282, 16.138], [2.998, 8.005, 19.565], [9.558, 10.236, 13.688], [10.342, 5.504, 15.938], [3.954, 2.359, 16.814], [7.619, 9.325, 16.786], [3.55, 3.52, 15.544], [0.175, 4.385, 13.494], [7.149, 5.722, 15.779], [4.432, 4.963, 12.246], [4.524, 7.257, 12.579], [3.019, 10.199, 12.0], [8.959, 8.196, 16.541]]}, "run_times": ["melt and quench of 2 cells with the learned potential PET-MAD, 64 runs (166 atoms): 1,960 to 6,501 s each on 4 vCPUs (AMD EPYC, Intel Xeon).", "r²SCAN relaxation, 128 runs (166 atoms): 92 to 930 s each on 16 vCPUs (AMD EPYC, Intel Xeon).", "HSE06 single point, 4 runs (166 atoms): 463 to 975 s each on 16 vCPUs (AMD EPYC, Intel Xeon)."]}